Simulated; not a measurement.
{"step": "SiHF* → SiF* + H*", "face": "Mo(111)", "about": "Part of a network of reactions for the thermal atomic layer deposition of Mo on itself. The slab was cut from the crystal at rev-vdW-DF2's lattice (a = 3.149 Å), and is 9.7 Å thick, with its lowest 50% of atoms held. In rev-vdW-DF2 its surface energy is 8% above that of the lowest face that was tried, (110). In rev-vdW-DF2's tests of this slab with Cl, CO and an adatom, a finer k-mesh than the energies' moved an energy of adsorption by up to 0.03 eV (1.5%), a wider cell (where the site was the same) by 0.010 eV (0.6%), and more held layers by 0.06 eV (3.7%), where the percentages are of those energies' mean size.", "method": "Plane-wave PAW DFT in our DFT code. rev-vdW-DF2 made the structures and vibrations, from starts that learned potentials proposed, and r²SCAN+rVV10, optB88-vdW and RPBE are single points on those structures. optB88-vdW is close kin to rev-vdW-DF2, so their agreement shows little, and RPBE has no dispersion, so it binds large fragments too weakly. A star marks what is adsorbed. Each fragment is alone in its cell on a clean face, where a film that grows is crowded and rough. Energies are electronic, with no zero-point energy unless they say so. The slab is Mo84, with its lowest 42 atoms held, in a cell of 1.20 nm² by 25 Å, with a dipole correction. Its k-mesh is 2×2 shifted for structures and 3×3 shifted for energies, which are extrapolated from a Gaussian smearing of 0.2 eV. Each energy had a search for lower electronic states. rev-vdW-DF2's also tested for a magnet, and the other methods have spin only where it found one. Wavenumbers are with the slab held still, so by the reduced mass the stretch of a bond to one of its atoms is too low, by up to about half where that atom is much the lighter. Reactants and products are each at their lowest found, and apart, from runs that aren't among those timed here. Atoms count as bonded within 1.22 times the sum of their covalent radii plus 0.1 Å, and hollows of different stacking aren't told apart.", "search": "The learned potential PET-MAD began 18 scans and 40 guesses with the bonds half made, and refined the lowest, which it also tried at 24 other places. Another learned potential climbed from 32 copies of the lowest tops. DFT tried 2 of the lowest paths, and a lower one may exist. Moves between sites and conformers are taken to be faster than the step. One calculator jumped between all these structures, which is the likely cause of any warning on its trajectory's energy.", "known_errors": ["Against 15 barriers of small molecules on Ru, Rh, Ir and NiAl, derived from measurements (three are those of functionals that match molecular beams, one of them RPBE), the mean absolute error was 0.41 eV (46% of the mean size) in rev-vdW-DF2, 0.50 (55%) in r²SCAN+rVV10, 0.35 (39%) in optB88-vdW and 0.16 (18%) in RPBE. On average rev-vdW-DF2 put the 7 from the gas 0.56 eV (77%) too low, the 5 splittings on the surface 0.29 eV (31%) too low and the 3 recombinations 0.28 eV (22%) too high. In rev-vdW-DF2, 29 differences between them of over 0.2 eV (0.87 on average) were 58% off, and 86% had the right sign. So rev-vdW-DF2 missed our pass mark (0.2 eV and 25%, with differences under 50% off and 85% right in sign). RPBE met it. Trends between faces are barely tested. No measured case had a halogen, a precursor or a large ligand, or was on Mo or a silicide.", "A random 162 steps were searched again on PET-MAD alone, about three times as hard and from another seed. In rev-vdW-DF2 its top was over 0.1 eV lower (about 14% of a typical barrier) in 24, and that much higher in 11. Only 10 of the lower ones were converged saddles that lead to the products, and those were at most 0.5 eV lower.", "As a test of the program alone, VASP made r²SCAN+rVV10 single points on the same structures for 1099 steps of smaller fragments without spin. Its barriers differed from our DFT code's by a mean 0.004 eV (0.6% of their mean size), and by at most 0.03."], "outcome": "The top is a saddle that was converged on DFT's forces, with a negative curvature along its mode. DFT relaxations from its two sides gave the structures before and after it. Those could stop at 0.05 eV/Å, so either may be a shelf and no true minimum.", "top_above_the_reactants_eV": {"rev-vdW-DF2": 0.14, "r²SCAN+rVV10": 0.13, "optB88-vdW": 0.16, "RPBE": 0.15, "range": "0.03 eV, 21% of their mean size (0.03 eV without RPBE)"}, "reaction_energy_eV": {"rev-vdW-DF2": -0.28, "r²SCAN+rVV10": -0.28, "optB88-vdW": -0.29, "RPBE": -0.41, "range": "0.13 eV, 41% of their mean size (0.01 eV without RPBE)", "signs": "agree"}, "rates": {"about": "By transition-state theory, at kT/h over the highest in free energy of the top and the two sides, with no tunnelling, diffusion or count of equivalent paths. Where two fragments meet, a constant is per site, and is to be multiplied by both coverages. The adsorbate's atoms vibrate harmonically on a rigid slab, with imaginary modes and those under 50 cm⁻¹ raised to that, which understates the entropy of what is loosely bound.", "°C": [200, 300, 400], "forward": {"rev-vdW-DF2_zero_point_change_to_the_top_eV": -0.05, "rev-vdW-DF2_prefactor_over_the_top_at_300_°C_per_s": "9.3e+12", "log10_rate_constant_per_s": {"rev-vdW-DF2": [11.9, 12.1, 12.3], "r²SCAN+rVV10": [12.0, 12.2, 12.4], "optB88-vdW": [11.7, 12.0, 12.2], "RPBE": [11.8, 12.1, 12.2], "range": [0.3, 0.2, 0.2], "range_without_RPBE": [0.3, 0.2, 0.2]}}, "backward": {"rev-vdW-DF2_zero_point_change_to_the_top_eV": -0.01, "rev-vdW-DF2_prefactor_over_the_top_at_300_°C_per_s": "1.3e+12", "log10_rate_constant_per_s": {"rev-vdW-DF2": [7.7, 8.4, 9.0], "r²SCAN+rVV10": [7.8, 8.6, 9.1], "optB88-vdW": [7.4, 8.3, 8.8], "RPBE": [6.3, 7.3, 8.0], "range": [1.5, 1.3, 1.1], "range_without_RPBE": [0.4, 0.3, 0.3]}}}, "in_rev-vdW-DF2": {"apart": {"SiHF*": "F to 1 Mo; Si to 7 Mo; H to 1 Mo", "SiF*": "Si to 7 Mo", "H*": "H to 2 Mo"}, "along_the_path": {"before": {"eV_against_the_top_on_the_structures_mesh": -0.14, "parting_Si2–H3_Å": 1.66, "bonded": "F to 1 Mo; Si to 7 Mo; H to 1 Mo"}, "top": {"eV_against_the_top_on_the_structures_mesh": 0.0, "parting_Si2–H3_Å": 1.81, "bonded": "F to 1 Mo; Si to 7 Mo; H to 1 Mo"}, "after": {"eV_against_the_top_on_the_structures_mesh": -0.34, "parting_Si2–H3_Å": 3.6, "bonded": "F to 1 Mo; Si to 7 Mo; H to 3 Mo"}}, "at_the_top": {"bonds_to_the_slab_Å": {"F1–Mo(s)": [2.3], "Si2–Mo(s)": [2.51, 2.58, 2.66, 2.86, 2.92, 3.03, 3.11], "H3–Mo(s)": [1.86]}, "own_bonds_Å": {"F1–Si2": 1.77, "Si2–H3": 1.81}, "bader_charge_e": -0.8, "bader_charges_e": {"F1": -0.86, "Si2": 0.55, "H3": -0.49}, "work_function_eV": {"clean": 4.27, "with_it": 4.45}, "d_band_centre_of_the_bonded_atoms_when_clean_eV": -0.17, "largest_move_of_a_slab_atom_Å": 0.18, "wavenumbers_cm-1": "463i 137 156 188 225 267 517 840 1482", "structure_Å": "F1 0.00 0.00 1.95; Si2 0.93 1.06 0.88; H3 2.16 -0.19 1.29; Mo(s) -0.84 -1.03 0.07; Mo(s) 0.89 0.93 -1.62; Mo(s) 1.73 -1.50 -0.68; Mo(s) 2.59 2.89 -0.67; Mo(s) -1.63 1.43 -0.70; Mo(s) 3.39 0.46 0.06; Mo(s) 0.05 3.34 0.03"}}, "run_times": ["a search for a fragment's poses with the learned potential PET-MAD (87 atoms): 170 s on 16 vCPUs (AMD EPYC).", "a search for a step's saddles with the learned potential PET-MAD (87 atoms): 828 s on 16 vCPUs (Intel Xeon).", "rev-vdW-DF2 search for a saddle and its ends in our DFT code, with the learned potential PET-MAD choosing the steps (87 atoms): 660 s on 16 vCPUs (AMD EPYC).", "rev-vdW-DF2 relaxation of a slab in our DFT code (84 atoms): 71 s on 16 vCPUs (Intel Xeon).", "rev-vdW-DF2 single point on a slab in our DFT code, with a search for lower electronic states, 3 runs (84 to 87 atoms): 55 to 1,071 s each on 16 vCPUs (AMD EPYC, Intel Xeon).", "r²SCAN+rVV10 single point on a slab in our DFT code, with a search for lower electronic states, 2 runs (84 to 87 atoms): 183 to 220 s each on 16 vCPUs (AMD EPYC).", "optB88-vdW single point on a slab in our DFT code, with a search for lower electronic states, 2 runs (84 to 87 atoms): 81 to 252 s each on 16 vCPUs (Intel Xeon).", "RPBE single point on a slab in our DFT code, with a search for lower electronic states, 2 runs (84 to 87 atoms): 48 to 168 s each on 16 vCPUs (AMD EPYC, Intel Xeon).", "searches for saddles and their ends with a learned potential, and not DFT (87 atoms): 18 s on one shared H100.", "rev-vdW-DF2 force constants of an adsorbate by finite differences in our DFT code (87 atoms): 330 s on 16 vCPUs (AMD EPYC)."]}